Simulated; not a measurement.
{"formula": "MgMnO3", "space_group": "Pnma", "property": "a calculation that gave no result", "of": {"calculation": "magnetocrystalline anisotropy", "settings": {"functional": "r2SCAN", "self-consistent": false}}, "method": {"name": "magnetocrystalline anisotropy, for the crystal as relaxed in r²SCAN+U (U = 1.7 eV on Mn)", "program": "dft"}, "notes": ["The remaining notes are on the crystal's structure and ground state.", "In our tests on oxides, the gap in r²SCAN with a U missed measured ones by 0.5 eV on average, and was about as often too wide as too narrow.", "r²SCAN+U can choose the wrong magnetic order, or give one to a crystal that really has none."], "caution": "The crystal's structure or ground state is in some doubt; see the notes after the results.", "structure": {"cell": {"a": 5.142, "b": 7.192, "c": 4.923}, "sites": [["Mg", "4c", 0.0652, 0.25, 0.4815], ["Mn", "4a", 0, 0, 0], ["O", "4c", 0.4469, 0.25, 0.6253], ["O", "8d", 0.194, 0.5648, 0.6882]], "relaxed_in": "r²SCAN+U (U = 1.7 eV on Mn)", "starting_structure": "a calculated one from the Materials Project"}, "ground_state": {"method": "r²SCAN+U", "program": "dft", "energy_above_hull_meV_per_atom": 71, "magnetic_order": "antiferromagnetic"}, "notes_on_the_results": {"notes": ["The anisotropy is not settled, since the spins' response to spin–orbit coupling comes out unstable. An unstable response may be the method's fault, or the calculated collinear order may be no minimum.", "The remaining notes are on the crystal's structure and ground state.", "The crystal lies 71 meV per atom above another structure of this formula, one from the Materials Project in space group R-3."]}, "run_times": {"this_calculation": ["r²SCAN single point with force-theorem magnetic anisotropy, stopped by an error, 3 runs (20 atoms, 64 k-points, spin-polarised): 28 to 45 s each on 16 vCPUs (AMD EPYC), summing to 1.8 min."]}}